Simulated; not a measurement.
{"formula": "RbBr", "space_group": "Fm-3m", "property": "the elastic constants, and the bulk, shear and Young's moduli", "method": {"name": "small strains, starting from the crystal as relaxed in revPBE", "program": "our DFT code", "run_in": "revPBE", "as_run": ["Our DFT code strained the relaxed crystal, in revPBE."], "in_general": "The cell is strained slightly along each independent direction, its atoms are relaxed, and the elastic constants are read from the stresses, in the ground state's own method and magnetic order. The moduli are Hill's means for a dense polycrystal at 0 K. They say how a perfect crystal gives at first, and nothing of when it yields or breaks. Our DFT code, VASP or ABINIT gives the forces and stresses, and our own scripts fit the constants to them. Outside our DFT code they also relax the atoms, and they correct VASP's stress for its cutoff."}, "notes": ["Our DFT code strained the relaxed crystal, in revPBE."], "values": {"bulk_modulus_in_GPa": 9, "shear_modulus_in_GPa": 5, "Young's_modulus_in_GPa": 13}, "structure": {"cell": {"a": 7.216}, "sites": [["Rb", "4a", 0, 0, 0], ["Br", "4b", 0.5, 0.5, 0.5]], "relaxed_in": "revPBE", "starting_structure": "a measured one from the Crystallography Open Database"}, "notes_on_the_results": {"notes": ["Elastic constants in GPa (atoms relaxed under strains of about 1%): C₁₁ = 19.3, C₁₂ = 4.1, C₄₄ = 4.2.", "A polycrystal, by Hill's mean: bulk modulus 9.2 GPa, shear modulus 5.4 GPa, Young's modulus 13.5 GPa, Poisson's ratio 0.25."]}, "run_times": {"this_calculation": ["Our DFT code, revPBE relaxation in a fixed cell for the elastic constants, 2 runs (2 atoms, 6×6×6 k-mesh, 1 step): 1 s each on 4 vCPUs (Intel Xeon)."]}}